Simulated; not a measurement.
{"formula": "C10H8N2O2S2Sn", "space_group": "P-1", "property": "effective masses", "method": {"name": "r²SCAN+rVV10 without spin–orbit coupling or phonons, as the bare bands' conductivity masses, averaged over each edge's carriers at 300 K", "program": "The DFT code and BoltzTraP2 26.3.1"}, "notes": ["A carrier's mass is the harmonic mean over directions.", "The distance to the next band is the least at one k-point, among the states within 0.1 eV of the edge.", "Coordinates of k are in the reciprocal axes of the conventional cell.", "The remaining notes are on the crystal's structure and ground state.", "In a crystal of molecules, the gap in r²SCAN+rVV10 was typically 35 to 45% narrower than by G₀W₀ in our tests."], "structure": {"cell": {"a": 7.351, "b": 7.522, "c": 11.357, "alpha": 87.73, "beta": 73.79, "gamma": 79.86}, "sites": [["N", "2i", 0.013, -0.001, 0.1429], ["N", "2i", 0.2734, 0.3761, 0.6183], ["H", "2i", 0.0479, 0.2579, 0.8332], ["H", "2i", 0.1883, 0.335, 0.3035], ["H", "2i", 0.2183, 0.6302, 0.3795], ["H", "2i", 0.2184, 0.0608, 0.4376], ["H", "2i", 0.2783, 0.1039, 0.6413], ["H", "2i", 0.2901, 0.6033, 0.1647], ["H", "2i", 0.4294, 0.1379, 0.1164], ["H", "2i", 0.4686, 0.1885, 0.8523], ["Sn", "2i", 0.2954, 0.6445, 0.8234], ["C", "2i", 0.0664, 0.8195, 0.1569], ["C", "2i", 0.1418, 0.116, 0.1242], ["C", "2i", 0.2149, 0.3449, 0.392], ["C", "2i", 0.2304, 0.5095, 0.4337], ["C", "2i", 0.2293, 0.1933, 0.4659], ["C", "2i", 0.252, 0.748, 0.1566], ["C", "2i", 0.258, 0.529, 0.5493], ["C", "2i", 0.26, 0.2127, 0.5781], ["C", "2i", 0.3287, 0.0449, 0.1287], ["C", "2i", 0.3854, 0.863, 0.1448], ["O", "2i", 0.1686, 0.9428, 0.8568], ["O", "2i", 0.3062, 0.3819, 0.7271], ["S", "2i", 0.0744, 0.3401, 0.093], ["S", "2i", 0.268, 0.7344, 0.6053]], "relaxed_in": "r²SCAN+rVV10", "starting_structure": "a measured one from the Crystallography Open Database"}, "values": {"electron_mass_mₑ": 3.2, "electron_masses_by_direction_mₑ": {"at 11° from the normal to the bc plane": 2.0, "at 11° from b": 4.3, "at 5° from c": 5.0}, "electron_density_of_states_mass_mₑ": 2.9, "effective_density_of_conduction_states_at_300_K_per_cm3": 1.3e+20, "conduction_bottom_at": "zone-boundary point k = (0, 0.5, −0.5)", "distance_to_the_next_conduction_band_eV": 0.07, "hole_mass_mₑ": 4.8, "hole_masses_by_direction_mₑ": {"at 2° from the normal to the ab plane": 2.2, "at 2° from a": 7.0, "at 2° from the normal to the ac plane": 35}, "hole_density_of_states_mass_mₑ": 6.5, "effective_density_of_valence_states_at_300_K_per_cm3": 4.2e+20, "valence_top_at": "near k = (0.46, 0.26, −0.08)", "distance_to_the_next_valence_band_eV": 0.09}, "ground_state": {"method": "r²SCAN+rVV10", "program": "dft", "energy_above_hull_meV_per_atom": 358, "magnetic_order": "none"}, "notes_on_the_results": {"on_the_method": {"known_error": "We have no test on crystals of molecules or on bands as narrow as its electrons' and holes', whose masses depend strongly on the functional, and whose real carriers often hop as small polarons."}}, "run_times": {"this_property": ["r²SCAN+rVV10 single point with band energies, 6 runs (50 atoms, 18 k-points): from 11 s (bands at 1 k-point) to 47 s (bands at 320 k-points) on 16 vCPUs (Intel Xeon), summing to 3.3 min.", "BoltzTraP2, band interpolation and Boltzmann transport (50 atoms, 8 bands, 399 irreducible k-points): 8 s on 4 vCPUs (Intel Xeon).", "Together these used 54 vCPU-minutes."]}}